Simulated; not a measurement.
{"formula": "Pd7Sn3", "space_group": "C2/m", "property": "Bader charges", "method": {"name": "r²SCAN, with Bader's analysis of the density", "program": "our DFT code", "known_error": "In our tests on over 100 crystals, our DFT code's and VASP's mean charges of an element differed by 0.01 e in the median, and by about 0.3 e at most, in perchlorates, where our DFT code's match a calculation with all the electrons."}, "notes": ["Sites are numbered by element in the order of the structure's list, and are given only where an element's atoms differ by 0.05 e or more.", "A Bader charge is not an oxidation state: in a salt it's usually smaller, and in an alloy it also counts how the atoms share the space.", "Our own script averages the atoms' charges, and gives any maximum of the density on a bond between two like atoms of a non-metal or metalloid to those atoms.", "Electrons between the atoms, as in an electride, count as an atom's unless the density has a maximum there.", "The values leave out spin–orbit coupling."], "values": {"mean_charges_e": {"Pd": -0.34, "Sn": 0.79}, "charges_of_unlike_sites_e": {"Pd1": -0.35, "Pd2": -0.38, "Pd3": -0.33, "Pd4": -0.31}, "mean_basin_volumes_Å3": {"Pd": 16.8, "Sn": 15.9}}, "structure": {"cell": {"a": 14.358, "b": 4.17, "c": 5.686, "beta": 103.99}, "sites": [["Pd", "2a", 0, 0, 0], ["Pd", "4i", 0.2026, 0, 0.6326], ["Pd", "4i", 0.3831, 0, 0.1445], ["Pd", "4i", 0.4124, 0, 0.6631], ["Sn", "2c", 0, 0, 0.5], ["Sn", "4i", 0.1914, 0, 0.1534]], "relaxed_in": "r²SCAN", "starting_structure": "a calculated one from the Alexandria database"}, "ground_state": {"method": "r²SCAN", "program": "our DFT code", "energy_above_hull_meV_per_atom": 33, "magnetic_order": "none"}, "run_times": {"this_property": ["Our DFT code, r²SCAN single point with Bader charges (10 atoms, 576 k-points): 19 s on 16 vCPUs (AMD EPYC)."]}}